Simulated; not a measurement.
{"property": "XPS core-level shifts at a defect", "host": "monoclinic ZrO₂", "formula": "ZrO2", "space_group": "P2_1/c", "defect": "F on a site of O next to Sc on a site of Zr", "symbol": "F_O–Sc_Zr(0)", "charge": 0, "series": ["Core-level shifts of F in monoclinic ZrO₂", "Core-level shifts of Sc in monoclinic ZrO₂", "Core-level shifts of the host's atoms around a guest on a site of O next to Sc on a site of Zr in monoclinic ZrO₂"], "method": "Every value is calculated by DFT, and not measured, in the plane-wave PAW program VASP 6.6.1. The cell has 144 sites, on a lattice from r²SCAN in our DFT code, with one mean-value k-point, a cutoff of 410 eV and the PAW files F, O, Sc_sv and Zr_sv. The start is the lowest state of this charge in an earlier search of many sites, shapes and spins, in r²SCAN and HSE06. Its relaxation is in the meta-GGA r²SCAN, as a closed shell. That state's bonds, charges and core levels are used to choose at most three atoms, within 5.5 Å of the defect. On that structure, r²SCAN, the screened hybrid HSE06 and the GGA PBEsol give each one's binding energy as the difference of two total energies (ΔSCF), without and with a whole core hole. Its electron leaves the cell, the valence electrons relax, and the atoms and the other core electrons are held. The hole has no spin, and there is no spin–orbit coupling. Such an energy holds a constant of the PAW file, so only its shift is given, from a reference in the same supercell. Our own code aligns each cell with the perfect one by its far atoms' core levels, and takes out the potential of a charged defect's images, as Kumagai and Oba's point charges (Phys. Rev. B 89, 195205) in the crystal's calculated static permittivity. Bader charges are from critic2, with the smooth valence density summed in the whole density's basins, so they can differ from all-electron ones. The warm-ups start from neutral atoms' density, which in a charged cell draws a harmless warning from VASP's mixer (BRMIX).", "definitions": "A positive shift is to a higher binding energy. It's that between two peaks of one sample, with one Fermi level, in the limit of few defects. A defect that moves the Fermi level also moves all the peaks together, which isn't counted. A charged defect's own potential is counted, with no screening by free carriers or by a nearby defect of the other sign. The initial-state part is from the Kohn–Sham core level in the ground state, and the screening part is the rest, which is negative where the electrons screen the hole better than at the reference. The final state is the one that an SCF with a closed shell reached, and there are no satellites, widths or intensities. Few atoms lie beside a dilute defect, so a shift doesn't show that its peak could be seen. A small v is a vacancy.", "lab_check": "This method missed its lab check, whose mark was a mean miss of 25%. On 36 shifts of a host's atom with one or two known bonds changed, r²SCAN's mean miss was 0.63 eV, or 56% of the measured shifts' mean size (59% in HSE06 and 52% in PBEsol). Of the 34 that were measured at 0.3 eV or more, it gave 33 the right sign and 1 almost no shift, but it gave the smaller shift of Si–H in silicon the wrong sign. All are lines of O, C, Si, Ge or As, so no metal's line was checked, and none was measured at a lone defect in a bulk crystal. They are of the same bond at a surface, at an interface or in a film, where its strain, screening and charge differ. Our shift was too large in 13 of the 14 where our defect was charged (mostly O–H), and too small in 15 of the 22 where it was neutral. On 6 shifts between two forms of a guest, mostly in heavily doped or implanted samples, r²SCAN's mean miss was 2.55 eV (89%), with every sign right. Most of that miss is from two shifts in SiO₂ between forms of opposite charge, which it made about 2.5 times too large.", "known_error": "In our tests in r²SCAN, a cell about twice as large moved 35 shifts at 16 charged defects by a mean 0.02 eV (1.5% of their mean size) and at most 0.08, and 12 shifts at 6 neutral ones by a mean 0.04 eV (6%) and at most 0.15, at a deep defect in silicon. A cutoff of 600 eV with harder PAW files for the light elements moved 20 shifts by a mean 0.01 eV (0.7%). Like atoms' core levels in the perfect cells differ by up to 0.04 eV, and mostly by under 0.01, so a shift of under 0.1 eV means little. Searching 61 defects again, with three times the random moves, found a lower state at 7 of their 183 stable charges (4%).", "lines": [{"line": "F 1s", "atom": "F1", "which": "the defect's own F", "neighbours_in_r²SCAN": "2 Zr at 2.16 to 2.28 Å, 1 Sc at 2.18 Å and 4 O at 2.53 to 2.77 Å", "Bader_charge_in_r²SCAN_e": -0.8, "against": "the line of F_O(+1) in the same crystal", "shift_eV": {"r²SCAN": -0.47, "HSE06": -0.48, "PBEsol": -0.46}, "agreement_between_methods": "The three methods agree on the sign. They span 0.02 eV, or 4% of their mean size.", "parts_in_r²SCAN_eV": {"initial_state": -0.48, "screening": 0.01}, "alignment_and_images_included_in_r²SCAN_eV": -0.23, "reference_sites_in_r²SCAN": [{"neighbours": "3 Zr at 2.17 to 2.30 Å and 6 O at 2.50 to 2.80 Å", "Bader_charge_e": -0.8}]}, {"line": "Sc 2p", "atom": "Sc2", "which": "the defect's own Sc", "neighbours_in_r²SCAN": "6 O at 2.06 to 2.32 Å and 1 F at 2.18 Å", "Bader_charge_in_r²SCAN_e": 2.13, "against": "the line of Sc_Zr(-1) in the same crystal", "shift_eV": {"r²SCAN": 0.46, "HSE06": 0.49, "PBEsol": 0.44}, "agreement_between_methods": "The three methods agree on the sign. They span 0.05 eV, or 11% of their mean size.", "parts_in_r²SCAN_eV": {"initial_state": 0.43, "screening": 0.03}, "alignment_and_images_included_in_r²SCAN_eV": 0.16, "reference_sites_in_r²SCAN": [{"neighbours": "7 O at 2.07 to 2.33 Å", "Bader_charge_e": 2.11}]}, {"line": "O 1s", "atom": "O8", "which": "the O whose bonds the defect changes most, or one of several such, which is on or near a site of its own, 2.2 Å from the nearest part of the defect", "neighbours_in_r²SCAN": "3 Zr at 2.13 to 2.25 Å and 1 Sc at 2.18 Å", "Bader_charge_in_r²SCAN_e": -1.36, "against": "the line of O on the same kind of site in the perfect crystal", "shift_eV": {"r²SCAN": -0.24, "HSE06": -0.26, "PBEsol": -0.23}, "shift_from_the_mean_line_of_all_its_sites_eV": {"r²SCAN": -0.02, "HSE06": -0.01, "PBEsol": -0.01}, "agreement_between_methods": "The three methods agree on the sign. They span 0.03 eV, or 12% of their mean size.", "parts_in_r²SCAN_eV": {"initial_state": -0.24, "screening": 0.0}, "alignment_and_images_included_in_r²SCAN_eV": -0.07, "reference_sites_in_r²SCAN": [{"is_this_atom's": true, "share": 0.5, "neighbours": "4 Zr at 2.15 to 2.27 Å", "Bader_charge_e": -1.36, "shift_from_the_mean_eV": 0.22}, {"share": 0.5, "neighbours": "3 Zr at 2.05 to 2.16 Å", "Bader_charge_e": -1.3, "shift_from_the_mean_eV": -0.22}]}], "structure_in_r²SCAN": {"shape": "One F lies on a 3-fold site of O, with 2 Zr at 2.16 to 2.28 Å, 1 Sc at 2.18 Å and 4 O at 2.53 to 2.77 Å. One Sc lies on a 7-fold site of Zr, with 6 O at 2.06 to 2.32 Å and 1 F at 2.18 Å. Those two atoms are 2.18 Å apart. The site of O that holds F is of kind 2 of 2, which has 3 Zr at 2.05 to 2.16 Å in the perfect crystal.", "largest_force_eV_per_Å": 0.03, "triplet_above_the_closed_shell_at_this_structure_and_k_point_eV": 4.27, "nearest_and_most_shifted_atoms": {"columns": "atom, x, y and z (Å from the defect's middle), Bader charge (e), and initial-state shift (eV; F 1s, O 1s, Sc 2p and Zr 3d) from its own site in the perfect crystal, or for one of the defect's own atoms from its reference", "rows": ["F1 -0.647 -0.792 0.383 -0.80 -0.48", "Sc2 0.647 0.792 -0.383 +2.13 +0.43", "O3 -1.137 1.789 -0.609 -1.29 -0.22", "O4 1.284 2.201 1.099 -1.35 -0.20", "O5 1.704 2.261 -1.548 -1.35 -0.04", "O6 -0.193 -0.021 -2.191 -1.29 -0.17", "Zr7 -2.428 -1.981 0.097 +2.66 +0.22", "O8 2.194 -0.432 -1.320 -1.36 -0.24", "Zr9 0.194 -1.520 2.372 +2.67 +0.16", "O10 1.661 -0.387 1.332 -1.35 -0.10", "O11 -1.553 -2.585 1.972 -1.31 +0.06", "O12 -1.030 -0.006 3.014 -1.30 +0.04", "O13 -1.127 -3.380 -0.622 -1.30 +0.09", "O14 -2.997 -0.462 -1.283 -1.36 +0.07", "O15 -3.412 -0.386 1.335 -1.36 +0.05", "O16 1.228 -3.038 1.095 -1.36 +0.04", "O17 -3.914 -3.065 1.092 -1.35 +0.18", "O18 0.829 -2.980 3.730 -1.35 +0.14"]}, "references": {"F_O(+1)": "One F lies on a 3-fold site of O, with 3 Zr at 2.17 to 2.30 Å and 6 O at 2.50 to 2.80 Å. The site of O that holds F is of kind 2 of 2, which has 3 Zr at 2.05 to 2.16 Å in the perfect crystal.", "Sc_Zr(-1)": "One Sc lies on a 7-fold site of Zr, with 7 O at 2.07 to 2.33 Å."}, "primitive_cell_Å": ["5.1534 0.0000 -0.0098", "0.0000 5.2249 0.0000", "-0.8617 0.0000 5.2606"], "supercell_matrix": [[-1, -2, -1], [1, -2, 1], [-2, 1, 1]], "nearest_image_Å": 12.5}, "run_times": ["r²SCAN relaxation in VASP, with core levels and a triplet's single point, 3 runs (144 atoms): 731 to 953 s each on 16 vCPUs (AMD EPYC).", "r²SCAN relaxation of the perfect cell in VASP, with core levels and Bader charges (144 atoms): 405 s on 16 vCPUs (AMD EPYC).", "r²SCAN single point in VASP, and its Bader charges in critic2, 4 runs (144 atoms): 242 to 391 s each on 16 vCPUs (AMD EPYC, Intel Xeon).", "r²SCAN single points without a core hole and with each, in VASP, from a semilocal warm-up, 4 runs (144 atoms): 260 to 1,310 s each on 16 vCPUs (AMD EPYC).", "HSE06 single point without a core hole, in VASP, from a semilocal warm-up, 4 runs (144 atoms): 1,204 to 1,444 s each on 16 vCPUs (AMD EPYC).", "HSE06 single point with a core hole, in VASP, from a semilocal warm-up, 7 runs (144 atoms): 846 to 1,271 s each on 16 vCPUs (AMD EPYC, Intel Xeon).", "PBEsol single points without a core hole and with each, in VASP, from a semilocal warm-up, 4 runs (144 atoms): 249 to 594 s each on 16 vCPUs (AMD EPYC, Intel Xeon).", "PBEsol single point without a core hole, in VASP, from a semilocal warm-up (144 atoms): 140 s on 16 vCPUs (AMD EPYC)."]}